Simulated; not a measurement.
{"material": "A free film of polar orthorhombic (Pca2₁) ZrO2 with (100) faces, 6 layers of cations thick, at +1.5% biaxial strain, bare", "series": ["A free film of polar orthorhombic (Pca2₁) ZrO2 with (100) faces, 6 layers of cations thick, bare. What changes is the strain.", "A free film of a compound in the phase polar orthorhombic (Pca2₁) with (100) faces, 6 layers of cations thick, at +1.5% biaxial strain, bare. What changes is the compound.", "A free film of ZrO2 with faces that come from the fluorite cube's {100}, 6 layers of cations thick, at +1.5% biaxial strain, bare. What changes is the phase and its face."], "method": "Plane-wave PAW DFT in VASP 6.6.1, with static nuclei and a 600 eV cutoff, on a neutral periodic film of Zr12O24 with 14 Å of vacuum and a dipole correction. It was cut from the crystal's r²SCAN+rVV10 structure (indexed on a cell of 5.273, 5.062 and 5.085 Å at 90.0°, 90.0° and 90.0°), with a face of 5.138 × 5.161 Å at 90.0°. Energies are on a 2×2 k-mesh that is shifted off Γ. Levels are on a 2×2 one with Γ, which can miss a band's edge, and so are HSE06's energies, as differences from r²SCAN+rVV10's. One-shot HSE06 is HSE06's energy and levels on r²SCAN+rVV10's orbitals, without self-consistency. There is no vibrational energy, substrate or electrode. The learned potential PET-MAD, with an electrostatic term of ours, relaxed 182 arrangements of a face on 1 cut between the layers of cations, with the inside held, and then 15 whole films. It also relaxed 17 starts made from the forms that like films take at another thickness or strain, in a smaller cell or in a like compound. With steps from PET-MAD, r²SCAN+rVV10 relaxed 6 structures, and this is the lowest that keeps the phase. The others ended +0.00, +0.01, +0.01, -0.03 and -0.43 eV from it. No larger cell was searched, and no other phase unless this film or a like one fell into it. Every atom was free, with no symmetry. The other functionals' values are single points on that structure and on its crystal's. Quantum ESPRESSO's are from its version 7.5, on PseudoDojo's norm-conserving files at 90 Ry. By our own marks, a film keeps its phase if at most a twentieth of its middle layers' bonds break, as few are new, and as vectors they lie within 0.35 Å of the crystal's on average. A bond that moves by over 1.2 Å counts as broken.", "known_errors": ["r²SCAN+rVV10's bare surface energies, as means over Wulff shapes, against 17 measured on oxides, nearly all by calorimetry on powders: 28% off on average (our mark is 25%), and 7 are too large in size; the changes between them are 79% off (mark 50%), and 37 of 49 go the right way. This missed our marks. The measurements disagree too: monoclinic ZrO2 has 3.45 J/m² by its heat of solution (Radha et al., 2009), and 1.93 by that of adsorbing water (Drazin and Castro, 2015).", "r²SCAN+rVV10's shifts of the outer atoms, against 18 from diffraction on TiO2, Al2O3, MgO and ZnO: 64% off on average (our mark is 40%), and 12 are too large in size; 16 of 18 have the right sign. This missed our marks.", "The crystals' ionisation energies in HSE06, one-shot or self-consistent, against 9 from photoemission on oxides and GaN: 7% off on average (our mark is 10%), and 3 are too large in size; the changes between them are 71% off (mark 50%), and 24 of 27 go the right way. This missed our marks.", "A search with twice the effort, from another seed, found a lower form, by over 0.02 J/m², in 0 of 40 bare films that keep their phase. The largest gain was 0.00 J/m², or 0% of their mean surface energy.", "The records give the forms so found, but a film with no such start may have missed as much.", "In PBEsol, Quantum ESPRESSO's energies for each area differ from VASP's by 1.1% on average, in 82 of our bare films.", "On average over the 319 of our bare ZrO2 films that had both, one-shot HSE06 differs from self-consistent HSE06 by 0.2% in the energy for each area, +0.05 eV (+0.6%) in the ionisation energy and +0.12 eV (+2.4%) in the gap."], "doubts": ["Some of these results are doubtful; see the notes after them."], "thickness_at_the_crystal's_density_nm": 1.57, "r²SCAN+rVV10_phase": "Of the 42 bonds that its middle has as cut, it has broken 0, and it has made 0 new. As vectors they lie 0.14 Å from the crystal's. The coordination there is 6.3. So it keeps its phase. It is only metastable, as another film that was found lies 0.43 eV a cell (36 meV per cation) lower in r²SCAN+rVV10, at the same lattice. Of the 42 bonds that that one's middle has as cut, it has broken 3, and it has made 3 new. As vectors they lie 0.56 Å from the crystal's. The coordination there is 6.5. So it has left its phase, as it was cut. Of the compound's crystals that we calculated, each turned and strained to fit, the nearest to its middle is monoclinic (P2₁/c), with the atoms a root-mean-square 0.19 Å off, and the next is non-polar orthorhombic (Pbcn), at 0.28 Å. That is no close fit.", "energies": {"about": "The film's energy over that of its crystal under the same strain, for the area of its two faces, so it's their mean.", "surface_energy_J_per_m2": {"r²SCAN+rVV10": 1.743, "r²SCAN": 1.49, "PBEsol": 1.444, "LDA": 1.718, "one-shot HSE06": 1.366, "HSE06": 1.367, "PBEsol in Quantum ESPRESSO": 1.457, "spread_as_percent_of_the_main_value": 22}, "the_compound's_usual_phase": "monoclinic (P2₁/c)", "the_film's_energy_over_that_phase's_crystal_meV_per_cation": {"r²SCAN+rVV10": 535.6, "r²SCAN": 475.1, "PBEsol": 476.1, "LDA": 558.3, "one-shot HSE06": 463.2, "HSE06": 463.4}, "its_own_crystal's_part_of_that_meV_per_cation": {"r²SCAN+rVV10": 54.9, "r²SCAN": 64.0, "PBEsol": 77.9, "LDA": 84.3, "one-shot HSE06": 86.4, "HSE06": 86.3}}, "r²SCAN+rVV10_stress": {"about": "The film's stress beyond its crystal's, as the mean of its two faces. It's positive where a face would shrink, and x is along the cell's first axis.", "surface_stress_N_per_m": {"xx": 1.01, "yy": 1.04, "xy": -5.65}, "the_crystal's_own_GPa": {"xx": 6.29, "yy": 6.48, "xy": 0.01}}, "r²SCAN+rVV10_polarisation": {"cations'_mean_shift_against_the_anions_along_x_y_and_the_normal_A": {"in_the_crystal": [0.0, -0.273, 0.0], "in_the_film's_middle": [0.01, -0.213, 0.0]}, "about_that_shift": "The film's is the crystal's, plus the mean change in each middle cation's offset from the centre of the 8 anions that are its nearest in the unstrained crystal.", "that_shift_in_the_middle_along_the_crystal's_as_percent_of_it": 78}, "levels_eV": {"the_top's_vacuum_over_the_bottom's": {"r²SCAN+rVV10": 0.0, "r²SCAN": 0.0, "PBEsol": 0.0, "LDA": 0.0, "HSE06": 0.0}, "about_the_edges": "Against the vacuum beside each face. The film's own edges are its last filled and first empty levels, wherever in the film they lie. The crystal's edges are those of the bulk, placed by the mean potential at the middle layers' cations, so they leave out surface states and confinement.", "the_film's_own_edges": {"r²SCAN+rVV10": {"top": {"ionisation_energy": 7.42, "electron_affinity": 3.51}, "bottom": {"ionisation_energy": 7.42, "electron_affinity": 3.51}, "gap": 3.91}, "one-shot HSE06": {"top": {"ionisation_energy": 8.18, "electron_affinity": 3.06}, "bottom": {"ionisation_energy": 8.18, "electron_affinity": 3.06}, "gap": 5.11}, "HSE06": {"top": {"ionisation_energy": 8.13, "electron_affinity": 3.14}, "bottom": {"ionisation_energy": 8.13, "electron_affinity": 3.14}, "gap": 4.99}}, "the_crystal's_edges": {"r²SCAN+rVV10": {"top": {"ionisation_energy": 7.69, "electron_affinity": 3.37}, "bottom": {"ionisation_energy": 7.69, "electron_affinity": 3.37}, "gap": 4.31}, "one-shot HSE06": {"top": {"ionisation_energy": 8.43, "electron_affinity": 2.9}, "bottom": {"ionisation_energy": 8.43, "electron_affinity": 2.9}, "gap": 5.53}, "HSE06": {"top": {"ionisation_energy": 8.44, "electron_affinity": 3.0}, "bottom": {"ionisation_energy": 8.44, "electron_affinity": 3.0}, "gap": 5.44}}}, "r²SCAN+rVV10_structure": {"about": "Coordinations are Hoppe's effective ones, with their weighted bond lengths. An anion's charge is Bader's, with its hydrogens'. A face's anions are those down to 1.2 Å under its outer layer of cations.", "space_group_within_0.05_A": "Pc", "its_cut_leaves_two_like_faces": true, "the_crystal": {"coordination": 6.7, "bond_A": 2.16, "bader_charge_e": 2.68, "anions": ["4 O on 3 cations at 2.13 Å, -1.33 e", "4 O on 4 cations at 2.21 Å, -1.35 e"]}, "layers_of_cations_from_the_top": {"coordination": [4.8, 5.9, 6.3, 6.3, 5.9, 4.8], "bond_A": [2.067, 2.129, 2.145, 2.145, 2.128, 2.067], "bader_charge_e": [2.61, 2.68, 2.68, 2.68, 2.68, 2.61]}, "spacings_between_them_A": [2.641, 2.634, 2.628, 2.634, 2.641], "their_changes_from_the_crystal's_percent": [1.2, 0.9, 0.7, 0.9, 1.2], "each_face's_anions_and_any_foreign_ones_inside": {"top": ["2 O on 2 cations at 2.04 Å, -1.27 e", "1 O on 3 cations at 2.12 Å, -1.33 e", "1 O on 4 cations at 2.26 Å, -1.35 e"], "bottom": ["2 O on 2 cations at 2.04 Å, -1.27 e", "1 O on 3 cations at 2.12 Å, -1.33 e", "1 O on 4 cations at 2.26 Å, -1.35 e"]}, "cell_A": [[5.138, 0.0, 0.0], [0.0, 5.161, 0.0], [0.0, 0.0, 29.1]], "fractional_positions": {"O": "0.4954 0.9996 0.7602; 0.0029 0.5231 0.7550; 0.9678 0.0560 0.6989; 0.4857 0.5037 0.6930; 0.4832 0.0085 0.6713; 0.9598 0.5716 0.6629; 0.0481 0.0877 0.6084; 0.5216 0.5125 0.5986; 0.5241 0.0145 0.5828; 0.0490 0.5923 0.5718; 0.9456 0.0952 0.5185; 0.4717 0.5152 0.5070; 0.4718 0.0151 0.4930; 0.9457 0.5949 0.4815; 0.0488 0.0913 0.4282; 0.5240 0.5135 0.4172; 0.5213 0.0112 0.4013; 0.0478 0.5862 0.3917; 0.9601 0.0692 0.3371; 0.4834 0.5063 0.3286; 0.4860 0.0015 0.3069; 0.9682 0.5535 0.3012; 0.0029 0.0208 0.2450; 0.4956 0.4976 0.2398", "Zr": "0.2594 0.2486 0.7287; 0.7478 0.7601 0.7242; 0.7377 0.2587 0.6397; 0.2550 0.7633 0.6316; 0.2606 0.2613 0.5496; 0.7372 0.7628 0.5407; 0.7374 0.2625 0.4593; 0.2609 0.7606 0.4504; 0.2544 0.2620 0.3684; 0.7373 0.7569 0.3603; 0.7480 0.2578 0.2758; 0.2594 0.7466 0.2713"}}, "notes_on_the_results": {"doubts": ["Any faces with which it leaves its phase are passed over, so its faces needn't be those that it has at other thicknesses.", "No barrier towards the lower film was calculated, so this one may only rest on a shoulder on the way there."]}, "run_times": ["a search of the faces with the learned potential PET-MAD, 2 runs (36 atoms): 147 to 150 s each on 16 vCPUs (AMD EPYC, Intel Xeon).", "relaxations with the learned potential PET-MAD, 2 runs (36 atoms): 50 to 80 s each on 8 vCPUs (AMD EPYC, Intel Xeon).", "a film's PBEsol single point in Quantum ESPRESSO (36 atoms): 337 s on 16 vCPUs (Intel Xeon).", "a crystal's PBEsol single point in Quantum ESPRESSO, 2 runs (12 atoms): 46 to 61 s each on 8 vCPUs (AMD EPYC)."]}